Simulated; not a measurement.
{"formula": "NiMnSnSe3", "space_group": "P2_1/m", "property": "magnetic ground state among collinear orders", "method": {"name": "r²SCAN+rVV10", "program": "dft", "known_error": "On metals of V to Ni other than oxides and halides in our tests, it told rightly whether a magnet has a net moment or is an antiferromagnet in 82 of 96, made strong magnets' net moments 14% too large on average, and gave moments to 13 of 22 that have no magnetic order. Its competing phases and elements may have used any of our builds. Put on one zero, their energies agreed within 0.13 meV per atom in nine of ten, but about one magnetic run in fifty ended in another state."}, "notes": ["The moments are spins alone, and a site's is that within a sphere whose radius is about 0.4 of its atom's shortest bond.", "A label such as Se1 counts that element's sites, in the structure's order.", "The values with spin–orbit coupling rest on a further run, with no atom moved and the spins started along c. All the others leave it out.", "The polarisation is averaged over about 0.1 eV.", "Moments that are too large can reverse the polarisation's sign, as they do in iron.", "In our tests, without rVV10, r²SCAN made most magnetic metals' net moments too large, a few by over half. A weak moment can be several times too large, and even a large one may not be real.", "Without a U, r²SCAN+rVV10 can turn an insulating sulfide or selenide with moments into a metal, as r²SCAN did GaV₄S₈ in our tests, though most such metals had no gap in HSE06 either."], "caution": "Some of these results are doubtful; see the notes after them.", "values": {"magnetic_order": "ferrimagnetic", "kind_of_order_is_decided_in_this_method": true, "net_moment_μB_per_formula_unit": 3.76, "magnetisation_T": 0.33, "site_moments_μB": {"Ni": -0.52, "Mn": 4.21, "Se1": -0.03, "Se2": -0.03, "Se3": -0.1}, "spin_polarisation_at_fermi_level_percent": 38, "with_spin_orbit": {"sizes_of_spin_moments_μB": {"Ni": 0.54, "Mn": 4.21}, "net_spin_moment_μB_per_formula_unit": 3.74}, "without_it_on_the_same_k_points": {"sizes_of_spin_moments_μB": {"Ni": 0.54, "Mn": 4.22}, "net_spin_moment_μB_per_formula_unit": 3.73}, "list_of_orders": [{"order": "parallel spins on Mn with Ni opposed", "energy_meV_per_magnetic_atom": 0}, {"order": "spins opposed in all of the Mn–Mn pairs at 3.72 Å, all at 6.48 Å and none at 7.41 Å", "energy_meV_per_magnetic_atom": 11.7}, {"order": "spins opposed in half of the Mn–Mn pairs at 3.72 Å, half at 6.48 Å and half at 7.41 Å", "energy_meV_per_magnetic_atom": 31}, {"order": "spins opposed in all of the Mn–Mn pairs at 3.72 Å, none at 6.48 Å and all at 7.41 Å", "energy_meV_per_magnetic_atom": 31}]}, "structure": {"cell": {"a": 7.708, "b": 3.962, "c": 8.723, "beta": 100.25}, "sites": [["Ni", "2e", 0.09, 0.25, -0.0203], ["Mn", "2e", 0.6595, 0.25, 0.64], ["Sn", "2e", 0.1658, 0.25, 0.7002], ["Se", "2e", 0.1197, 0.25, 0.3816], ["Se", "2e", 0.5725, 0.25, 0.3342], ["Se", "2e", 0.7782, 0.25, 0.9438]], "relaxed_in": "r²SCAN+rVV10", "starting_structure": "a calculated one from the Alexandria database"}, "ground_state": {"method": "r²SCAN+rVV10", "program": "dft", "energy_above_hull_meV_per_atom": 98}, "notes_on_the_results": {"notes": ["By their coarse meshes of k-points, the list's energies can be several meV off.", "The crystal's relaxation moved far from the starting structure.", "The crystal's strongest bonds, judged by their lengths, formed layers before its relaxation, and now form a three-dimensional network.", "Spins are parallel out to 3.96 Å, and opposed in all of the Mn–Ni pairs at 4.04 Å and in all at 5.66 Å.", "This is the lowest state found from 29 collinear starts. The list's distances and energies, per Ni or Mn atom, are from rougher runs with fewer k-points, on the structure relaxed from parallel spins. With the two compared states relaxed and with the full k-points, the best other state whose large spins aren't parallel lies 9.5 meV per Ni or Mn atom higher. The list leaves out further states, from +33 up."]}}